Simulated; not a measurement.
{"material": "Br in Au", "family": "solutes and stacking faults in silver and gold", "design": {"metal": "Au", "solute": "Br"}, "subject": "A solute's effect on the intrinsic stacking fault of an fcc metal", "method": "The DFT code: r²SCAN with PAW at 420 eV and Gaussian smearing of 0.2 eV, extrapolated to none. Periodic stacks of six close-packed layers of four atoms, with and without an intrinsic fault, have their atoms relaxed in a fixed cell, on a mesh of 15×15×5 k-points, or 17×17×6 in Cu. A solute's volume comes from the stress in a cube of 108 atoms, which the learned potential PET-OMat relaxes first. It has 6×6×6 k-points, or 3×3×3 where a solute off centre leaves too little symmetry, which moved three solutes' volumes by 0.3 to 0.8 Å³. Solutes from Ti to Co, Nb to Ru and Ta to Os are given a starting spin. If PET-OMat finds that a rattle lowers any stack with the solute, all four start from its rattled minima. Those stacks, and the ones with spin in Ag or Au, have 11×11×4 k-points, or 13×13×5 in Cu.", "check_against_measurements": {"summary": "Six pure metals' faults were compared with the medians of electron microscopy's values (among them Cockayne 1971, Stobbs 1971, Jenkins 1972, Carter 1977, Mills 1989 and Balk 2001), and the ratio between two of them was about 30% off. Five solutes' slopes were 1.6 mJ/m² off for each at.%, against 2.7 for predicting no change: Sn in Ag (Ruff 1967), and in Cu, where ours were all steeper, Al (Carter 1977 and others), Mn (Phil. Mag. A 56, 161, 1987), Zn (Howie 1961) and Ge (J. Phys. Soc. Japan 18 Suppl. II, 118, 1963), the last two being single alloys of 8 to 10 at.% that we set against other studies' pure Cu. A sixth, Mg in Al (Kritzinger 1967), whose measured change is within its own error, was missed by 36. Those slopes took the pure metal as the zero. After tests in thicker stacks the third layer replaced it, and the same five are then 0.95 mJ/m² off, which is no fresh test. Differences between solutes were tested only within Cu, while nothing checks a solute in Au or the added volume.", "properties": {"slope of the stacking-fault energy": {"bar": "missed, with an error of 1.6 mJ/m² on five solutes in Cu and Ag, which is just at the bar and beats the 2.7 of predicting no change, though counting an imprecise measurement in Al would make both about 15, and the slope's zero has since been changed", "least_change_taken_as_resolved": "2.4 mJ/m² per at.%"}}}, "limits": "All is at 0 K. The solute takes the place of a metal atom and lies at random, so it doesn't gather at the fault, and whether it would dissolve or precipitate isn't tested. Each solute has six images of itself two bond lengths away in its layer, with their spins parallel. The third layer is the slope's zero, which leaves out whatever the solute does from afar, as by swelling the lattice. For six solutes in Cu, five of them picked since their third layer lay far from the pure metal's value, stacks of twelve layers gave slopes within 1.0 mJ/m² of these with their own farthest layer as the zero, and within 2.6 with the pure metal as the zero. All four slopes that were checked in Cu were 0.4 to 1.2 mJ/m² too negative, so the sign of a slope smaller than that is unsure. A solute with spin starts from one state in each cell, and no lower one is sought. In the DFT code, another start lowered the unrelaxed stack with the solute beside the fault by 0.04 to 0.06 eV for Ti in Ag, by 0.02 for V in Au, and by under 0.01 for six other pairs. There 0.01 eV is 0.4 mJ/m² in the slope, so the sign of Ti's in Ag is unsure.", "values": [{"property": "volume that one dissolved atom adds", "value": 8.765, "unit": "Å³"}, {"property": "stacking-fault energy of the pure metal", "value": 32.428, "unit": "mJ/m²"}, {"property": "slope of the stacking-fault energy", "value": -4.973, "unit": "mJ/m² per at.%"}], "report": "Au is fcc here, with a = 4.124 Å and a bulk modulus of 153 GPa.\nIn the grain, Br (in place of one Au, 12 neighbours at 2.99 Å and the next at 4.11) changes the volume by +8.77 Å³, or +50% of one Au atom's. The learned potential PET-OMat relaxed that cell, and r²SCAN's forces on it were too small to ask for a further step.\nAt 0 K, the intrinsic stacking fault of pure Au costs 32.4 mJ/m². With Br as a quarter of the first, second or third layer from the fault, it costs 5.5, 26.0 or 46.8. In so thin a stack the solute's images can shift all three alike, so the third is taken as the zero. A random solution has the first two's differences from it on both sides of the fault, so each at.% changes the fault's energy by -4.97 mJ/m².", "cells": [{"cell": "clean grain", "dft_version": "0.2.0", "k_mesh": [6, 6, 6], "energy_eV": -1421658.4147126144, "stress_GPa": [[-0.0061, 0.0, 0.0], [0.0, -0.0061, 0.0], [0.0, 0.0, -0.0061]], "total_site_moment_bohr_magnetons": 0.0, "start_made_by": "the ideal lattice", "start_angstrom": {"symbols": ["Au", "Au", "Au", "Au", "Au", "Au", "Au", "Au", "Au", "Au", "Au", "Au", "Au", "Au", "Au", "Au", "Au", "Au", "Au", "Au", "Au", "Au", "Au", "Au", "Au", "Au", "Au", "Au", "Au", "Au", "Au", "Au", "Au", "Au", "Au", "Au", "Au", "Au", "Au", "Au", "Au", "Au", "Au", "Au", "Au", "Au", "Au", "Au", "Au", "Au", "Au", "Au", "Au", "Au", "Au", "Au", "Au", "Au", "Au", "Au", "Au", "Au", "Au", "Au", "Au", "Au", "Au", "Au", "Au", "Au", "Au", "Au", "Au", "Au", "Au", "Au", "Au", "Au", "Au", "Au", "Au", "Au", "Au", "Au", "Au", "Au", "Au", "Au", "Au", "Au", "Au", "Au", "Au", "Au", "Au", "Au", "Au", "Au", "Au", "Au", "Au", "Au", "Au", "Au", "Au", "Au", "Au", "Au"], "cell": [[12.3729, 0.0, 0.0], [0.0, 12.3729, 0.0], [0.0, 0.0, 12.3729]], "positions": [[0.0, 0.0, 0.0], [0.0, 2.06215, 2.06215], [2.06215, 0.0, 2.06215], [2.06215, 2.06215, 0.0], [0.0, 0.0, 4.1243], [0.0, 2.06215, 6.18645], [2.06215, 0.0, 6.18645], [2.06215, 2.06215, 4.1243], [0.0, 0.0, 8.2486], [0.0, 2.06215, 10.31075], [2.06215, 0.0, 10.31075], [2.06215, 2.06215, 8.2486], [0.0, 4.1243, 0.0], [0.0, 6.18645, 2.06215], [2.06215, 4.1243, 2.06215], [2.06215, 6.18645, 0.0], [0.0, 4.1243, 4.1243], [0.0, 6.18645, 6.18645], [2.06215, 4.1243, 6.18645], [2.06215, 6.18645, 4.1243], [0.0, 4.1243, 8.2486], [0.0, 6.18645, 10.31075], [2.06215, 4.1243, 10.31075], [2.06215, 6.18645, 8.2486], [0.0, 8.2486, 0.0], [0.0, 10.31075, 2.06215], [2.06215, 8.2486, 2.06215], [2.06215, 10.31075, 0.0], [0.0, 8.2486, 4.1243], [0.0, 10.31075, 6.18645], [2.06215, 8.2486, 6.18645], [2.06215, 10.31075, 4.1243], [0.0, 8.2486, 8.2486], [0.0, 10.31075, 10.31075], [2.06215, 8.2486, 10.31075], [2.06215, 10.31075, 8.2486], [4.1243, 0.0, 0.0], [4.1243, 2.06215, 2.06215], [6.18645, 0.0, 2.06215], [6.18645, 2.06215, 0.0], [4.1243, 0.0, 4.1243], [4.1243, 2.06215, 6.18645], [6.18645, 0.0, 6.18645], [6.18645, 2.06215, 4.1243], [4.1243, 0.0, 8.2486], [4.1243, 2.06215, 10.31075], [6.18645, 0.0, 10.31075], [6.18645, 2.06215, 8.2486], [4.1243, 4.1243, 0.0], [4.1243, 6.18645, 2.06215], [6.18645, 4.1243, 2.06215], [6.18645, 6.18645, 0.0], [4.1243, 4.1243, 4.1243], [4.1243, 6.18645, 6.18645], [6.18645, 4.1243, 6.18645], [6.18645, 6.18645, 4.1243], [4.1243, 4.1243, 8.2486], [4.1243, 6.18645, 10.31075], [6.18645, 4.1243, 10.31075], [6.18645, 6.18645, 8.2486], [4.1243, 8.2486, 0.0], [4.1243, 10.31075, 2.06215], [6.18645, 8.2486, 2.06215], [6.18645, 10.31075, 0.0], [4.1243, 8.2486, 4.1243], [4.1243, 10.31075, 6.18645], [6.18645, 8.2486, 6.18645], [6.18645, 10.31075, 4.1243], [4.1243, 8.2486, 8.2486], [4.1243, 10.31075, 10.31075], [6.18645, 8.2486, 10.31075], [6.18645, 10.31075, 8.2486], [8.2486, 0.0, 0.0], [8.2486, 2.06215, 2.06215], [10.31075, 0.0, 2.06215], [10.31075, 2.06215, 0.0], [8.2486, 0.0, 4.1243], [8.2486, 2.06215, 6.18645], [10.31075, 0.0, 6.18645], [10.31075, 2.06215, 4.1243], [8.2486, 0.0, 8.2486], [8.2486, 2.06215, 10.31075], [10.31075, 0.0, 10.31075], [10.31075, 2.06215, 8.2486], [8.2486, 4.1243, 0.0], [8.2486, 6.18645, 2.06215], [10.31075, 4.1243, 2.06215], [10.31075, 6.18645, 0.0], [8.2486, 4.1243, 4.1243], [8.2486, 6.18645, 6.18645], [10.31075, 4.1243, 6.18645], [10.31075, 6.18645, 4.1243], [8.2486, 4.1243, 8.2486], [8.2486, 6.18645, 10.31075], [10.31075, 4.1243, 10.31075], [10.31075, 6.18645, 8.2486], [8.2486, 8.2486, 0.0], [8.2486, 10.31075, 2.06215], [10.31075, 8.2486, 2.06215], [10.31075, 10.31075, 0.0], [8.2486, 8.2486, 4.1243], [8.2486, 10.31075, 6.18645], [10.31075, 8.2486, 6.18645], [10.31075, 10.31075, 4.1243], [8.2486, 8.2486, 8.2486], [8.2486, 10.31075, 10.31075], [10.31075, 8.2486, 10.31075], [10.31075, 10.31075, 8.2486]]}, "relaxed_by_dft_angstrom": {"symbols": ["Au", "Au", "Au", "Au", "Au", "Au", "Au", "Au", "Au", "Au", "Au", "Au", "Au", "Au", "Au", "Au", "Au", "Au", "Au", "Au", "Au", "Au", "Au", "Au", "Au", "Au", "Au", "Au", "Au", "Au", "Au", "Au", "Au", "Au", "Au", "Au", "Au", "Au", "Au", "Au", "Au", "Au", "Au", "Au", "Au", "Au", "Au", "Au", "Au", "Au", "Au", "Au", "Au", "Au", "Au", "Au", "Au", "Au", "Au", "Au", "Au", "Au", "Au", "Au", "Au", "Au", "Au", "Au", "Au", "Au", "Au", "Au", "Au", "Au", "Au", "Au", "Au", "Au", "Au", "Au", "Au", "Au", "Au", "Au", "Au", "Au", "Au", "Au", "Au", "Au", "Au", "Au", "Au", "Au", "Au", "Au", "Au", "Au", "Au", "Au", "Au", "Au", "Au", "Au", "Au", "Au", "Au", "Au"], "cell": [[12.3729, 0.0, 0.0], [0.0, 12.3729, 0.0], [0.0, 0.0, 12.3729]], "positions": [[0.0, 0.0, 0.0], [0.0, 2.06215, 2.06215], [2.06215, 0.0, 2.06215], [2.06215, 2.06215, 0.0], [0.0, 0.0, 4.1243], [0.0, 2.06215, 6.18645], [2.06215, 0.0, 6.18645], [2.06215, 2.06215, 4.1243], [0.0, 0.0, 8.2486], [0.0, 2.06215, 10.31075], [2.06215, 0.0, 10.31075], [2.06215, 2.06215, 8.2486], [0.0, 4.1243, 0.0], [0.0, 6.18645, 2.06215], [2.06215, 4.1243, 2.06215], [2.06215, 6.18645, 0.0], [0.0, 4.1243, 4.1243], [0.0, 6.18645, 6.18645], [2.06215, 4.1243, 6.18645], [2.06215, 6.18645, 4.1243], [0.0, 4.1243, 8.2486], [0.0, 6.18645, 10.31075], [2.06215, 4.1243, 10.31075], [2.06215, 6.18645, 8.2486], [0.0, 8.2486, 0.0], [0.0, 10.31075, 2.06215], [2.06215, 8.2486, 2.06215], [2.06215, 10.31075, 0.0], [0.0, 8.2486, 4.1243], [0.0, 10.31075, 6.18645], [2.06215, 8.2486, 6.18645], [2.06215, 10.31075, 4.1243], [0.0, 8.2486, 8.2486], [0.0, 10.31075, 10.31075], [2.06215, 8.2486, 10.31075], [2.06215, 10.31075, 8.2486], [4.1243, 0.0, 0.0], [4.1243, 2.06215, 2.06215], [6.18645, 0.0, 2.06215], [6.18645, 2.06215, 0.0], [4.1243, 0.0, 4.1243], [4.1243, 2.06215, 6.18645], [6.18645, 0.0, 6.18645], [6.18645, 2.06215, 4.1243], [4.1243, 0.0, 8.2486], [4.1243, 2.06215, 10.31075], [6.18645, 0.0, 10.31075], [6.18645, 2.06215, 8.2486], [4.1243, 4.1243, 0.0], [4.1243, 6.18645, 2.06215], [6.18645, 4.1243, 2.06215], [6.18645, 6.18645, 0.0], [4.1243, 4.1243, 4.1243], [4.1243, 6.18645, 6.18645], [6.18645, 4.1243, 6.18645], [6.18645, 6.18645, 4.1243], [4.1243, 4.1243, 8.2486], [4.1243, 6.18645, 10.31075], [6.18645, 4.1243, 10.31075], [6.18645, 6.18645, 8.2486], [4.1243, 8.2486, 0.0], [4.1243, 10.31075, 2.06215], [6.18645, 8.2486, 2.06215], [6.18645, 10.31075, 0.0], [4.1243, 8.2486, 4.1243], [4.1243, 10.31075, 6.18645], [6.18645, 8.2486, 6.18645], [6.18645, 10.31075, 4.1243], [4.1243, 8.2486, 8.2486], [4.1243, 10.31075, 10.31075], [6.18645, 8.2486, 10.31075], [6.18645, 10.31075, 8.2486], [8.2486, 0.0, 0.0], [8.2486, 2.06215, 2.06215], [10.31075, 0.0, 2.06215], [10.31075, 2.06215, 0.0], [8.2486, 0.0, 4.1243], [8.2486, 2.06215, 6.18645], [10.31075, 0.0, 6.18645], [10.31075, 2.06215, 4.1243], [8.2486, 0.0, 8.2486], [8.2486, 2.06215, 10.31075], [10.31075, 0.0, 10.31075], [10.31075, 2.06215, 8.2486], [8.2486, 4.1243, 0.0], [8.2486, 6.18645, 2.06215], [10.31075, 4.1243, 2.06215], [10.31075, 6.18645, 0.0], [8.2486, 4.1243, 4.1243], [8.2486, 6.18645, 6.18645], [10.31075, 4.1243, 6.18645], [10.31075, 6.18645, 4.1243], [8.2486, 4.1243, 8.2486], [8.2486, 6.18645, 10.31075], [10.31075, 4.1243, 10.31075], [10.31075, 6.18645, 8.2486], [8.2486, 8.2486, 0.0], [8.2486, 10.31075, 2.06215], [10.31075, 8.2486, 2.06215], [10.31075, 10.31075, 0.0], [8.2486, 8.2486, 4.1243], [8.2486, 10.31075, 6.18645], [10.31075, 8.2486, 6.18645], [10.31075, 10.31075, 4.1243], [8.2486, 8.2486, 8.2486], [8.2486, 10.31075, 10.31075], [10.31075, 8.2486, 10.31075], [10.31075, 10.31075, 8.2486]]}}, {"cell": "grain with one Br", "site": "in place of one Au, 12 neighbours at 2.99 Å and the next at 4.11", "energy_from_the_grain_eV": 0.0, "k_mesh": [6, 6, 6], "energy_eV": -1411286.1750426197, "stress_GPa": [[-0.7132, 0.0, -0.0], [0.0, -0.7132, -0.0], [-0.0, -0.0, -0.7132]], "total_site_moment_bohr_magnetons": 0.0, "start_made_by": "relaxation in the learned potential PET-OMat", "start_angstrom": {"symbols": ["Br", "Au", "Au", "Au", "Au", "Au", "Au", "Au", "Au", "Au", "Au", "Au", "Au", "Au", "Au", "Au", "Au", "Au", "Au", "Au", "Au", "Au", "Au", "Au", "Au", "Au", "Au", "Au", "Au", "Au", "Au", "Au", "Au", "Au", "Au", "Au", "Au", "Au", "Au", "Au", "Au", "Au", "Au", "Au", "Au", "Au", "Au", "Au", "Au", "Au", "Au", "Au", "Au", "Au", "Au", "Au", "Au", "Au", "Au", "Au", "Au", "Au", "Au", "Au", "Au", "Au", "Au", "Au", "Au", "Au", "Au", "Au", "Au", "Au", "Au", "Au", "Au", "Au", "Au", "Au", "Au", "Au", "Au", "Au", "Au", "Au", "Au", "Au", "Au", "Au", "Au", "Au", "Au", "Au", "Au", "Au", "Au", "Au", "Au", "Au", "Au", "Au", "Au", "Au", "Au", "Au", "Au", "Au"], "cell": [[12.3729, 0.0, 0.0], [0.0, 12.3729, 0.0], [0.0, 0.0, 12.3729]], "positions": [[0.001141, 0.002503, 0.005775], [0.001141, 2.119104, 2.122376], [2.117743, 0.002503, 2.122376], [2.117743, 2.119104, 0.005775], [0.001141, 0.002503, 4.113384], [0.001141, 2.059023, 6.192225], [2.057661, 0.002503, 6.192225], [2.069562, 2.070923, 4.142477], [0.001141, 0.002503, 8.271067], [0.001141, 2.119104, 10.262074], [2.117743, 0.002503, 10.262074], [2.069562, 2.070923, 8.241973], [0.001141, 4.110112, 0.005775], [0.001141, 6.188953, 2.062295], [2.069562, 4.139205, 2.074195], [2.057661, 6.188953, 0.005775], [0.001141, 4.153102, 4.156374], [0.001141, 6.188953, 6.192225], [2.069561, 4.127232, 6.192225], [2.069561, 6.188953, 4.130504], [0.001141, 4.153102, 8.228077], [0.001141, 6.188953, 10.322155], [2.069562, 4.139205, 10.310255], [2.069561, 6.188953, 8.253947], [0.001141, 8.267795, 0.005775], [0.001141, 10.258802, 2.122376], [2.069562, 8.238701, 2.074195], [2.117743, 10.258802, 0.005775], [0.001141, 8.224805, 4.156374], [0.001141, 10.318883, 6.192225], [2.069561, 8.250675, 6.192225], [2.069562, 10.306983, 4.142477], [0.001141, 8.224805, 8.228077], [0.001141, 10.258802, 10.262074], [2.069562, 8.238701, 10.310255], [2.069562, 10.306983, 8.241973], [4.10875, 0.002503, 0.005775], [4.137844, 2.070923, 2.074195], [6.187591, 0.002503, 2.062295], [6.187591, 2.059023, 0.005775], [4.15174, 0.002503, 4.156374], [4.12587, 2.070923, 6.192225], [6.187591, 0.002503, 6.192225], [6.187591, 2.070923, 4.130504], [4.15174, 0.002503, 8.228077], [4.137844, 2.070923, 10.310255], [6.187591, 0.002503, 10.322155], [6.187591, 2.070923, 8.253947], [4.15174, 4.153102, 0.005775], [4.12587, 6.188953, 2.074195], [6.187591, 4.127232, 2.074195], [6.187591, 6.188953, 0.005775], [4.128142, 4.129504, 4.132776], [4.127867, 6.188953, 6.192225], [6.187591, 4.129229, 6.192225], [6.187591, 6.188953, 4.1325], [4.128142, 4.129504, 8.251674], [4.12587, 6.188953, 10.310255], [6.187591, 4.127232, 10.310255], [6.187591, 6.188953, 8.25195], [4.15174, 8.224805, 0.005775], [4.137844, 10.306983, 2.074195], [6.187591, 8.250675, 2.074195], [6.187591, 10.318883, 0.005775], [4.128142, 8.248402, 4.132776], [4.12587, 10.306984, 6.192225], [6.187591, 8.248678, 6.192225], [6.187591, 10.306984, 4.130504], [4.128142, 8.248402, 8.251674], [4.137844, 10.306983, 10.310255], [6.187591, 8.250675, 10.310255], [6.187591, 10.306984, 8.253947], [8.266433, 0.002503, 0.005775], [8.237339, 2.070923, 2.074195], [10.25744, 0.002503, 2.122376], [10.25744, 2.119104, 0.005775], [8.223443, 0.002503, 4.156374], [8.249313, 2.070923, 6.192225], [10.317521, 0.002503, 6.192225], [10.305621, 2.070923, 4.142477], [8.223443, 0.002503, 8.228077], [8.237339, 2.070923, 10.310255], [10.25744, 0.002503, 10.262074], [10.305621, 2.070923, 8.241973], [8.223443, 4.153102, 0.005775], [8.249313, 6.188953, 2.074195], [10.305621, 4.139205, 2.074195], [10.317521, 6.188953, 0.005775], [8.247041, 4.129504, 4.132776], [8.247316, 6.188953, 6.192225], [10.305622, 4.127232, 6.192225], [10.305622, 6.188953, 4.130504], [8.247041, 4.129504, 8.251674], [8.249313, 6.188953, 10.310255], [10.305621, 4.139205, 10.310255], [10.305622, 6.188953, 8.253947], [8.223443, 8.224805, 0.005775], [8.237339, 10.306983, 2.074195], [10.305621, 8.238701, 2.074195], [10.25744, 10.258802, 0.005775], [8.247041, 8.248402, 4.132776], [8.249313, 10.306984, 6.192225], [10.305622, 8.250675, 6.192225], [10.305621, 10.306983, 4.142477], [8.247041, 8.248402, 8.251674], [8.237339, 10.306983, 10.310255], [10.305621, 8.238701, 10.310255], [10.305621, 10.306983, 8.241973]]}, "relaxed_by_dft_angstrom": {"symbols": ["Br", "Au", "Au", "Au", "Au", "Au", "Au", "Au", "Au", "Au", "Au", "Au", "Au", "Au", "Au", "Au", "Au", "Au", "Au", "Au", "Au", "Au", "Au", "Au", "Au", "Au", "Au", "Au", "Au", "Au", "Au", "Au", "Au", "Au", "Au", "Au", "Au", "Au", "Au", "Au", "Au", "Au", "Au", "Au", "Au", "Au", "Au", "Au", "Au", "Au", "Au", "Au", "Au", "Au", "Au", "Au", "Au", "Au", "Au", "Au", "Au", "Au", "Au", "Au", "Au", "Au", "Au", "Au", "Au", "Au", "Au", "Au", "Au", "Au", "Au", "Au", "Au", "Au", "Au", "Au", "Au", "Au", "Au", "Au", "Au", "Au", "Au", "Au", "Au", "Au", "Au", "Au", "Au", "Au", "Au", "Au", "Au", "Au", "Au", "Au", "Au", "Au", "Au", "Au", "Au", "Au", "Au", "Au"], "cell": [[12.3729, 0.0, 0.0], [0.0, 12.3729, 0.0], [0.0, 0.0, 12.3729]], "positions": [[0.001141, 0.002503, 0.005775], [0.001141, 2.119104, 2.122376], [2.117742, 0.002503, 2.122376], [2.117742, 2.119104, 0.005775], [0.001141, 0.002503, 4.113384], [0.001141, 2.059023, 6.192225], [2.057661, 0.002503, 6.192225], [2.069561, 2.070923, 4.142477], [0.001141, 0.002503, 8.271067], [0.001141, 2.119104, 10.262074], [2.117742, 0.002503, 10.262074], [2.069561, 2.070923, 8.241973], [0.001141, 4.110112, 0.005775], [0.001141, 6.188953, 2.062295], [2.069561, 4.139205, 2.074195], [2.057661, 6.188953, 0.005775], [0.001141, 4.153102, 4.156374], [0.001141, 6.188953, 6.192225], [2.069561, 4.127232, 6.192225], [2.069561, 6.188953, 4.130504], [0.001141, 4.153102, 8.228077], [0.001141, 6.188953, 10.322155], [2.069561, 4.139205, 10.310255], [2.069561, 6.188953, 8.253947], [0.001141, 8.267795, 0.005775], [0.001141, 10.258802, 2.122376], [2.069561, 8.238701, 2.074195], [2.117742, 10.258802, 0.005775], [0.001141, 8.224805, 4.156374], [0.001141, 10.318883, 6.192225], [2.069561, 8.250675, 6.192225], [2.069561, 10.306983, 4.142477], [0.001141, 8.224805, 8.228077], [0.001141, 10.258802, 10.262074], [2.069561, 8.238701, 10.310255], [2.069561, 10.306983, 8.241973], [4.10875, 0.002503, 0.005775], [4.137843, 2.070923, 2.074195], [6.187591, 0.002503, 2.062295], [6.187591, 2.059023, 0.005775], [4.15174, 0.002503, 4.156374], [4.12587, 2.070923, 6.192225], [6.187591, 0.002503, 6.192225], [6.187591, 2.070923, 4.130504], [4.15174, 0.002503, 8.228077], [4.137843, 2.070923, 10.310255], [6.187591, 0.002503, 10.322155], [6.187591, 2.070923, 8.253947], [4.15174, 4.153102, 0.005775], [4.12587, 6.188953, 2.074195], [6.187591, 4.127232, 2.074195], [6.187591, 6.188953, 0.005775], [4.128142, 4.129504, 4.132776], [4.127867, 6.188953, 6.192225], [6.187591, 4.129228, 6.192225], [6.187591, 6.188953, 4.1325], [4.128142, 4.129504, 8.251674], [4.12587, 6.188953, 10.310255], [6.187591, 4.127232, 10.310255], [6.187591, 6.188953, 8.25195], [4.15174, 8.224805, 0.005775], [4.137843, 10.306983, 2.074195], [6.187591, 8.250675, 2.074195], [6.187591, 10.318883, 0.005775], [4.128142, 8.248402, 4.132776], [4.12587, 10.306983, 6.192225], [6.187591, 8.248678, 6.192225], [6.187591, 10.306983, 4.130504], [4.128142, 8.248402, 8.251674], [4.137843, 10.306983, 10.310255], [6.187591, 8.250675, 10.310255], [6.187591, 10.306983, 8.253947], [8.266433, 0.002503, 0.005775], [8.237339, 2.070923, 2.074195], [10.25744, 0.002503, 2.122376], [10.25744, 2.119104, 0.005775], [8.223443, 0.002503, 4.156374], [8.249313, 2.070923, 6.192225], [10.317521, 0.002503, 6.192225], [10.305621, 2.070923, 4.142477], [8.223443, 0.002503, 8.228077], [8.237339, 2.070923, 10.310255], [10.25744, 0.002503, 10.262074], [10.305621, 2.070923, 8.241973], [8.223443, 4.153102, 0.005775], [8.249313, 6.188953, 2.074195], [10.305621, 4.139205, 2.074195], [10.317521, 6.188953, 0.005775], [8.24704, 4.129504, 4.132776], [8.247316, 6.188953, 6.192225], [10.305622, 4.127232, 6.192225], [10.305622, 6.188953, 4.130504], [8.24704, 4.129504, 8.251674], [8.249313, 6.188953, 10.310255], [10.305621, 4.139205, 10.310255], [10.305622, 6.188953, 8.253947], [8.223443, 8.224805, 0.005775], [8.237339, 10.306983, 2.074195], [10.305621, 8.238701, 2.074195], [10.25744, 10.258802, 0.005775], [8.24704, 8.248402, 4.132776], [8.249313, 10.306983, 6.192225], [10.305622, 8.250675, 6.192225], [10.305621, 10.306983, 4.142477], [8.24704, 8.248402, 8.251674], [8.237339, 10.306983, 10.310255], [10.305621, 8.238701, 10.310255], [10.305621, 10.306983, 8.241973]]}}, {"cell": "close-packed stack, pure, with no fault", "dft_version": "0.2.0", "k_mesh": [15, 15, 5], "energy_eV": -315924.10330173257, "stress_GPa": [[-0.015, 0.0, -0.0], [0.0, -0.015, -0.0], [-0.0, -0.0, -0.097]], "total_site_moment_bohr_magnetons": 0.0, "start_made_by": "the ideal lattice", "start_angstrom": {"symbols": ["Au", "Au", "Au", "Au", "Au", "Au", "Au", "Au", "Au", "Au", "Au", "Au", "Au", "Au", "Au", "Au", "Au", "Au", "Au", "Au", "Au", "Au", "Au", "Au"], "cell": [[5.832217, -0.0, -0.0], [2.916108, 5.050848, -0.0], [0.0, -0.0, 14.285955]], "positions": [[0.0, 0.0, 0.0], [1.458054, 2.525424, -0.0], [2.916108, -0.0, -0.0], [4.374163, 2.525424, -0.0], [1.458054, 0.841808, 2.380993], [2.916108, 3.367232, 2.380993], [4.374163, 0.841808, 2.380993], [5.832217, 3.367232, 2.380993], [2.916108, 1.683616, 4.761985], [4.374163, 4.20904, 4.761985], [5.832217, 1.683616, 4.761985], [7.290271, 4.20904, 4.761985], [4.374163, 2.525424, 7.142978], [2.916108, -0.0, 7.142978], [1.458054, 2.525424, 7.142978], [-0.0, -0.0, 7.142978], [5.832217, 3.367232, 9.52397], [4.374163, 0.841808, 9.52397], [2.916108, 3.367232, 9.52397], [1.458054, 0.841808, 9.52397], [7.290271, 4.20904, 11.904963], [5.832217, 1.683616, 11.904963], [4.374163, 4.20904, 11.904963], [2.916108, 1.683616, 11.904963]]}, "relaxed_by_dft_angstrom": {"symbols": ["Au", "Au", "Au", "Au", "Au", "Au", "Au", "Au", "Au", "Au", "Au", "Au", "Au", "Au", "Au", "Au", "Au", "Au", "Au", "Au", "Au", "Au", "Au", "Au"], "cell": [[5.832217, 0.0, 0.0], [2.916108, 5.050848, 0.0], [0.0, 0.0, 14.285955]], "positions": [[0.0, 0.0, 0.0], [1.458054, 2.525424, 0.0], [2.916109, 0.0, 0.0], [4.374163, 2.525424, 0.0], [1.458054, 0.841808, 2.380993], [2.916108, 3.367232, 2.380993], [4.374163, 0.841808, 2.380993], [5.832217, 3.367232, 2.380993], [2.916108, 1.683616, 4.761985], [4.374162, 4.20904, 4.761985], [5.832217, 1.683616, 4.761985], [7.290271, 4.20904, 4.761985], [4.374163, 2.525424, 7.142978], [2.916109, 0.0, 7.142978], [1.458054, 2.525424, 7.142978], [0.0, 0.0, 7.142978], [5.832217, 3.367232, 9.52397], [4.374163, 0.841808, 9.52397], [2.916108, 3.367232, 9.52397], [1.458054, 0.841808, 9.52397], [7.290271, 4.20904, 11.904963], [5.832217, 1.683616, 11.904963], [4.374162, 4.20904, 11.904963], [2.916108, 1.683616, 11.904963]]}}, {"cell": "close-packed stack, pure, with a fault", "dft_version": "0.2.0", "k_mesh": [15, 15, 5], "energy_eV": -315924.04367956345, "stress_GPa": [[0.1428, 0.0055, 0.0061], [0.0055, 0.1492, -0.0035], [0.0061, -0.0035, -0.6227]], "total_site_moment_bohr_magnetons": 0.0, "start_made_by": "the ideal lattice", "start_angstrom": {"symbols": ["Au", "Au", "Au", "Au", "Au", "Au", "Au", "Au", "Au", "Au", "Au", "Au", "Au", "Au", "Au", "Au", "Au", "Au", "Au", "Au", "Au", "Au", "Au", "Au"], "cell": [[5.832217, -0.0, -0.0], [2.916108, 5.050848, -0.0], [-1.458054, 0.841808, 14.285955]], "positions": [[0.0, 0.0, 0.0], [1.458054, 2.525424, -0.0], [2.916108, -0.0, -0.0], [4.374163, 2.525424, -0.0], [1.458054, 0.841808, 2.380993], [2.916108, 3.367232, 2.380993], [4.374163, 0.841808, 2.380993], [5.832217, 3.367232, 2.380993], [2.916108, 1.683616, 4.761985], [4.374163, 4.20904, 4.761985], [5.832217, 1.683616, 4.761985], [7.290271, 4.20904, 4.761985], [4.374163, 2.525424, 7.142978], [5.832217, 5.050848, 7.142978], [1.458054, 2.525424, 7.142978], [2.916108, 5.050848, 7.142978], [5.832217, 3.367232, 9.52397], [4.374163, 0.841808, 9.52397], [2.916108, 3.367232, 9.52397], [1.458054, 0.841808, 9.52397], [1.458054, 4.20904, 11.904963], [0.0, 1.683616, 11.904963], [4.374163, 4.20904, 11.904963], [2.916108, 1.683616, 11.904963]]}, "relaxed_by_dft_angstrom": {"symbols": ["Au", "Au", "Au", "Au", "Au", "Au", "Au", "Au", "Au", "Au", "Au", "Au", "Au", "Au", "Au", "Au", "Au", "Au", "Au", "Au", "Au", "Au", "Au", "Au"], "cell": [[5.832217, 0.0, 0.0], [2.916108, 5.050848, 0.0], [-1.458054, 0.841808, 14.285955]], "positions": [[-7.6e-05, 4.4e-05, 0.008715], [1.457978, 2.525468, 0.008715], [2.916033, 4.4e-05, 0.008715], [4.374087, 2.525468, 0.008715], [1.45807, 0.841799, 2.394103], [2.916124, 3.367223, 2.394103], [4.374178, 0.841799, 2.394103], [5.832232, 3.367223, 2.394103], [2.916099, 1.683621, 4.766628], [4.374153, 4.209045, 4.766628], [5.832208, 1.683621, 4.766628], [7.290262, 4.209045, 4.766628], [4.374172, 2.525419, 7.138335], [5.832226, 5.050843, 7.138335], [1.458063, 2.525419, 7.138335], [2.916117, 5.050843, 7.138335], [5.832201, 3.367241, 9.51086], [4.374147, 0.841817, 9.51086], [2.916093, 3.367241, 9.51086], [1.458039, 0.841817, 9.51086], [1.45813, 4.208996, 11.896248], [7.6e-05, 1.683572, 11.896248], [4.374238, 4.208996, 11.896248], [2.916184, 1.683572, 11.896248]]}}, {"cell": "close-packed stack, one Br, with no fault", "k_mesh": [15, 15, 5], "energy_eV": -305551.7751262941, "stress_GPa": [[0.2279, -0.0, -0.0], [-0.0, 0.2279, 0.0], [-0.0, 0.0, 0.4189]], "total_site_moment_bohr_magnetons": 0.0, "start_made_by": "the ideal lattice", "start_angstrom": {"symbols": ["Br", "Au", "Au", "Au", "Au", "Au", "Au", "Au", "Au", "Au", "Au", "Au", "Au", "Au", "Au", "Au", "Au", "Au", "Au", "Au", "Au", "Au", "Au", "Au"], "cell": [[5.873229, -0.0, 0.0], [2.936614, 5.086365, 0.0], [0.0, -0.0, 14.386414]], "positions": [[0.0, 0.0, 0.0], [1.468307, 2.543183, 0.0], [2.936614, -0.0, 0.0], [4.404922, 2.543183, 0.0], [1.468307, 0.847728, 2.397736], [2.936614, 3.39091, 2.397736], [4.404922, 0.847728, 2.397736], [5.873229, 3.39091, 2.397736], [2.936614, 1.695455, 4.795471], [4.404922, 4.238638, 4.795471], [5.873229, 1.695455, 4.795471], [7.341536, 4.238638, 4.795471], [4.404922, 2.543183, 7.193207], [2.936614, -0.0, 7.193207], [1.468307, 2.543183, 7.193207], [0.0, -0.0, 7.193207], [5.873229, 3.39091, 9.590943], [4.404922, 0.847728, 9.590943], [2.936614, 3.39091, 9.590943], [1.468307, 0.847728, 9.590943], [7.341536, 4.238638, 11.988678], [5.873229, 1.695455, 11.988678], [4.404922, 4.238638, 11.988678], [2.936614, 1.695455, 11.988678]]}, "relaxed_by_dft_angstrom": {"symbols": ["Br", "Au", "Au", "Au", "Au", "Au", "Au", "Au", "Au", "Au", "Au", "Au", "Au", "Au", "Au", "Au", "Au", "Au", "Au", "Au", "Au", "Au", "Au", "Au"], "cell": [[5.873229, 0.0, 0.0], [2.936614, 5.086365, 0.0], [0.0, 0.0, 14.386414]], "positions": [[0.0, 0.0, -0.0], [1.468307, 2.543183, -0.0], [2.936615, 0.0, -0.0], [4.404922, 2.543183, -0.0], [1.494375, 0.862778, 2.498928], [2.936614, 3.36081, 2.498928], [4.378854, 0.862778, 2.498928], [5.873229, 3.39091, 2.362135], [2.936614, 1.695455, 4.881201], [4.41299, 4.23398, 4.815927], [5.873229, 1.704772, 4.815927], [7.333468, 4.23398, 4.815927], [4.404922, 2.543183, 7.193207], [2.936615, 0.0, 7.193207], [1.468307, 2.543183, 7.193207], [0.0, 0.0, 7.193207], [5.873229, 3.39091, 9.505213], [4.396854, 0.852386, 9.570487], [2.936614, 3.381594, 9.570487], [1.476375, 0.852386, 9.570487], [7.315469, 4.223588, 11.887486], [5.873229, 1.725555, 11.887486], [4.430989, 4.223588, 11.887486], [2.936614, 1.695455, 12.024279]]}}, {"cell": "close-packed stack, one Br in layer 1 from a fault", "k_mesh": [15, 15, 5], "energy_eV": -305551.76489534526, "stress_GPa": [[0.2945, -0.0317, -0.1207], [-0.0317, 0.2579, 0.0697], [-0.1207, 0.0697, 0.1301]], "total_site_moment_bohr_magnetons": 0.0, "start_made_by": "the ideal lattice", "start_angstrom": {"symbols": ["Br", "Au", "Au", "Au", "Au", "Au", "Au", "Au", "Au", "Au", "Au", "Au", "Au", "Au", "Au", "Au", "Au", "Au", "Au", "Au", "Au", "Au", "Au", "Au"], "cell": [[5.873229, -0.0, 0.0], [2.936614, 5.086365, 0.0], [-1.468307, 0.847728, 14.386414]], "positions": [[0.0, 0.0, 0.0], [1.468307, 2.543183, 0.0], [2.936614, -0.0, 0.0], [4.404922, 2.543183, 0.0], [1.468307, 0.847728, 2.397736], [2.936614, 3.39091, 2.397736], [4.404922, 0.847728, 2.397736], [5.873229, 3.39091, 2.397736], [2.936614, 1.695455, 4.795471], [4.404922, 4.238638, 4.795471], [5.873229, 1.695455, 4.795471], [7.341536, 4.238638, 4.795471], [4.404922, 2.543183, 7.193207], [5.873229, 5.086365, 7.193207], [1.468307, 2.543183, 7.193207], [2.936614, 5.086365, 7.193207], [5.873229, 3.39091, 9.590943], [4.404922, 0.847728, 9.590943], [2.936614, 3.39091, 9.590943], [1.468307, 0.847728, 9.590943], [1.468307, 4.238638, 11.988678], [-0.0, 1.695455, 11.988678], [4.404922, 4.238638, 11.988678], [2.936614, 1.695455, 11.988678]]}, "relaxed_by_dft_angstrom": {"symbols": ["Br", "Au", "Au", "Au", "Au", "Au", "Au", "Au", "Au", "Au", "Au", "Au", "Au", "Au", "Au", "Au", "Au", "Au", "Au", "Au", "Au", "Au", "Au", "Au"], "cell": [[5.873229, 0.0, 0.0], [2.936614, 5.086365, 0.0], [-1.468307, 0.847728, 14.386414]], "positions": [[0.008401, -0.004851, -0.13082], [1.49064, 2.530288, 0.04517], [2.941114, 0.023245, 0.050676], [4.38704, 2.527663, 0.050676], [1.482625, 0.859639, 2.494584], [2.933458, 3.372554, 2.494584], [4.386369, 0.858439, 2.496904], [5.872619, 3.391262, 2.38049], [2.931559, 1.698374, 4.891938], [4.409803, 4.235819, 4.810223], [5.871547, 1.703504, 4.816605], [7.333724, 4.23607, 4.816605], [4.411613, 2.546564, 7.191832], [5.873646, 5.07888, 7.191832], [1.458994, 2.54856, 7.200861], [2.935291, 5.087129, 7.186462], [5.851831, 3.403265, 9.553007], [4.40313, 0.848762, 9.555067], [2.954924, 3.398639, 9.543676], [1.470769, 0.828007, 9.543676], [1.472282, 4.197223, 11.872869], [0.037854, 1.712721, 11.872869], [4.406138, 4.237936, 12.048807], [2.899831, 1.716692, 11.885549]]}}, {"cell": "close-packed stack, one Br in layer 2 from a fault", "k_mesh": [15, 15, 5], "energy_eV": -305551.72662256274, "stress_GPa": [[0.3662, -0.004, -0.0825], [-0.004, 0.3616, 0.0476], [-0.0825, 0.0476, 0.0035]], "total_site_moment_bohr_magnetons": 0.0, "start_made_by": "the ideal lattice", "start_angstrom": {"symbols": ["Au", "Au", "Au", "Au", "Br", "Au", "Au", "Au", "Au", "Au", "Au", "Au", "Au", "Au", "Au", "Au", "Au", "Au", "Au", "Au", "Au", "Au", "Au", "Au"], "cell": [[5.873229, -0.0, 0.0], [2.936614, 5.086365, 0.0], [-1.468307, 0.847728, 14.386414]], "positions": [[0.0, 0.0, 0.0], [1.468307, 2.543183, 0.0], [2.936614, -0.0, 0.0], [4.404922, 2.543183, 0.0], [1.468307, 0.847728, 2.397736], [2.936614, 3.39091, 2.397736], [4.404922, 0.847728, 2.397736], [5.873229, 3.39091, 2.397736], [2.936614, 1.695455, 4.795471], [4.404922, 4.238638, 4.795471], [5.873229, 1.695455, 4.795471], [7.341536, 4.238638, 4.795471], [4.404922, 2.543183, 7.193207], [5.873229, 5.086365, 7.193207], [1.468307, 2.543183, 7.193207], [2.936614, 5.086365, 7.193207], [5.873229, 3.39091, 9.590943], [4.404922, 0.847728, 9.590943], [2.936614, 3.39091, 9.590943], [1.468307, 0.847728, 9.590943], [1.468307, 4.238638, 11.988678], [-0.0, 1.695455, 11.988678], [4.404922, 4.238638, 11.988678], [2.936614, 1.695455, 11.988678]]}, "relaxed_by_dft_angstrom": {"symbols": ["Au", "Au", "Au", "Au", "Br", "Au", "Au", "Au", "Au", "Au", "Au", "Au", "Au", "Au", "Au", "Au", "Au", "Au", "Au", "Au", "Au", "Au", "Au", "Au"], "cell": [[5.873229, 0.0, 0.0], [2.936614, 5.086365, 0.0], [-1.468307, 0.847728, 14.386414]], "positions": [[-0.041454, -0.017941, -0.086889], [1.463117, 2.588053, -0.086889], [2.96796, -0.018097, -0.10319], [4.401133, 2.54537, 0.045126], [1.474543, 0.844128, 2.300525], [2.941824, 3.387902, 2.439992], [4.407972, 0.850865, 2.436166], [5.872036, 3.3867, 2.436166], [2.957308, 1.706017, 4.888302], [4.406122, 4.215435, 4.888302], [5.85607, 1.705362, 4.890491], [7.342651, 4.237994, 4.779821], [4.406592, 2.542219, 7.280267], [5.880477, 5.082181, 7.206353], [1.469034, 2.548108, 7.208341], [2.932712, 5.083274, 7.208341], [5.881268, 3.395742, 9.589043], [4.404757, 0.838349, 9.589043], [2.927376, 3.396244, 9.572937], [1.469048, 0.8473, 9.583287], [1.483442, 4.2299, 11.957226], [-0.004584, 1.698102, 11.958979], [4.387872, 4.227279, 11.941202], [2.937927, 1.7159, 11.941202]]}}, {"cell": "close-packed stack, one Br in layer 3 from a fault", "k_mesh": [15, 15, 5], "energy_eV": -305551.6878078724, "stress_GPa": [[0.4216, -0.0011, -0.0763], [-0.0011, 0.4203, 0.044], [-0.0763, 0.044, -0.1808]], "total_site_moment_bohr_magnetons": 0.0, "start_made_by": "the ideal lattice", "start_angstrom": {"symbols": ["Au", "Au", "Au", "Au", "Au", "Au", "Au", "Au", "Br", "Au", "Au", "Au", "Au", "Au", "Au", "Au", "Au", "Au", "Au", "Au", "Au", "Au", "Au", "Au"], "cell": [[5.873229, -0.0, 0.0], [2.936614, 5.086365, 0.0], [-1.468307, 0.847728, 14.386414]], "positions": [[0.0, 0.0, 0.0], [1.468307, 2.543183, 0.0], [2.936614, -0.0, 0.0], [4.404922, 2.543183, 0.0], [1.468307, 0.847728, 2.397736], [2.936614, 3.39091, 2.397736], [4.404922, 0.847728, 2.397736], [5.873229, 3.39091, 2.397736], [2.936614, 1.695455, 4.795471], [4.404922, 4.238638, 4.795471], [5.873229, 1.695455, 4.795471], [7.341536, 4.238638, 4.795471], [4.404922, 2.543183, 7.193207], [5.873229, 5.086365, 7.193207], [1.468307, 2.543183, 7.193207], [2.936614, 5.086365, 7.193207], [5.873229, 3.39091, 9.590943], [4.404922, 0.847728, 9.590943], [2.936614, 3.39091, 9.590943], [1.468307, 0.847728, 9.590943], [1.468307, 4.238638, 11.988678], [-0.0, 1.695455, 11.988678], [4.404922, 4.238638, 11.988678], [2.936614, 1.695455, 11.988678]]}, "relaxed_by_dft_angstrom": {"symbols": ["Au", "Au", "Au", "Au", "Au", "Au", "Au", "Au", "Br", "Au", "Au", "Au", "Au", "Au", "Au", "Au", "Au", "Au", "Au", "Au", "Au", "Au", "Au", "Au"], "cell": [[5.873229, 0.0, 0.0], [2.936614, 5.086365, 0.0], [-1.468307, 0.847728, 14.386414]], "positions": [[0.00311, -0.001796, -0.089608], [1.464969, 2.545109, -0.008594], [2.937295, -0.007185, -0.0049], [4.411484, 2.546186, -0.0049], [1.43959, 0.831964, 2.314505], [2.935907, 3.423662, 2.314505], [4.433424, 0.831272, 2.311159], [5.873632, 3.390677, 2.444948], [2.936778, 1.695361, 4.793424], [4.403586, 4.239409, 4.798955], [5.873193, 1.696335, 4.801764], [7.340756, 4.238229, 4.801764], [4.430428, 2.560706, 7.282409], [5.870807, 5.055514, 7.282409], [1.440426, 2.55928, 7.29159], [2.935917, 5.086768, 7.156027], [5.86542, 3.395419, 9.671563], [4.411996, 0.843644, 9.587852], [2.939178, 3.400192, 9.598479], [1.461551, 0.840867, 9.598479], [1.477527, 4.236947, 11.972335], [0.006074, 1.688316, 11.972335], [4.399332, 4.241865, 12.007227], [2.932821, 1.697646, 11.970413]]}}], "run_times": ["r²SCAN equation of state in the DFT code (1 atoms): 14 s on 16 vCPUs (Intel Xeon).", "vibrations with the learned potential PET-OMat (108 atoms): 68 s on 16 vCPUs (Intel Xeon).", "search for sites, and vibrations, with the learned potential PET-OMat (108 atoms): 76 s on 16 vCPUs (Intel Xeon).", "r²SCAN relaxation, 4 runs (24 to 108 atoms): 36 to 200 s each on 16 vCPUs (AMD EPYC).", "r²SCAN relaxation, 4 runs (24 atoms): 57 to 1,146 s each on 60 vCPUs (AMD EPYC, Intel Xeon).", "search for states of lower symmetry with the learned potential PET-OMat (24 atoms): 22 s on 16 vCPUs (AMD EPYC)."]}